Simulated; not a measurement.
{"formula": "Ba2Ag3Sn", "space_group": "Fmmm", "property": "Mössbauer parameters", "of": {"nucleus": "119Sn"}, "method": {"name": "r²SCAN", "program": "dft", "known_error": "In our tests its isomer shifts missed 27 measured ones by 0.12 mm/s on average, and its splittings were typically a quarter off, and too large for tin(II)."}, "notes": ["The parameters are for atoms at rest. Velocities are for the γ ray of 23.87 keV. The splitting has the sign of eQVzz, for the excited level's tabulated quadrupole moment Q of −132 mb (Stone, IAEA, INDC(NDS)-0833, 2021).", "The isomer shift is against CaSnO₃ or SnO₂, from the density at the nucleus by a straight line that is fitted to the measured shifts of 27 sites. How well it ranks similar crystals hasn't been tested.", "Spin–orbit coupling is left out, which can move the gradients at and beside Sn. In our tests it moved some heavy elements' by next to nothing, and Bi's in Bi₂Se₃ by over half."], "structure": {"cell": {"a": 9.292, "b": 9.626, "c": 16.911}, "sites": [["Ba", "8f", 0.25, 0.25, 0.25], ["Ba", "8g", 0.2433, 0, 0], ["Ag", "8i", 0, 0, 0.1671], ["Ag", "16m", 0, 0.2499, 0.4177], ["Sn", "8i", 0, 0, 0.3348]], "relaxed_in": "r²SCAN", "starting_structure": "a calculated one from the Alexandria database"}, "values": {"sites": {"Sn": {"isomer_shift_mm_per_s": 1.99, "quadrupole_splitting_mm_per_s": 0.84, "Vzz_1e21_V_per_m2": -9.77, "asymmetry": 0.48, "Vzz_axis": "along a"}}}, "ground_state": {"method": "r²SCAN", "program": "dft", "energy_above_hull_meV_per_atom": 48, "magnetic_order": "none"}, "notes_on_the_results": {"notes": ["By Löwdin's projections, Sn's valence shell holds 1.48 s and 3.30 p electrons, of which the p orbital along the axis of Vzz holds 1.20 electrons, and the two across it 1.05 each on average. These counts move charge from anions to cations, so they compare only between sites with like neighbours, and to about 0.03 electron. In our tests an imbalance of under 0.2 electron followed the gradient poorly. In a few test crystals an s electron was worth about +3.6 mm/s of shift, and a p electron −0.4."]}, "run_times": {"this_property": ["r²SCAN single point with electric field gradients, 2 runs (12 atoms): 15 s (243 k-points) and 23 s (512 k-points) on 16 vCPUs (AMD EPYC).", "r²SCAN single point (12 atoms, 243 k-points): 28 s on 16 vCPUs (AMD EPYC).", "Together these used 18 vCPU-minutes."]}}